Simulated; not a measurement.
{"formula": "Cs2TeO4", "space_group": "Pnma", "property": "effective masses", "method": {"name": "r²SCAN without spin–orbit coupling or phonons, as the bare bands' conductivity masses, averaged over each edge's carriers at 300 K", "program": "The DFT code and BoltzTraP2 26.3.1", "known_error": "We have no test on bands as narrow as its holes', whose masses depend strongly on the functional, and whose real carriers often hop as small polarons, while in our tests the electrons' masses of 12 semiconductors were 8% off HSE06's."}, "notes": ["A carrier's mass is the harmonic mean over directions.", "The distance to the next band is the least at one k-point, among the states within 0.1 eV of the edge.", "A density-of-states mass gives the effective density of states at 300 K, and can lie under the conductivity mass where a band isn't parabolic.", "The remaining notes are on the crystal's structure and ground state.", "The gap in r²SCAN is typically 20 to 30% too narrow, by our tests."], "caution": "The crystal's structure or ground state is in some doubt; see the notes after the results.", "values": {"electron_mass_mₑ": 0.63, "electron_masses_by_direction_mₑ": {"along a": 0.58, "along c": 0.66, "along b": 0.67}, "electron_density_of_states_mass_mₑ": 0.61, "effective_density_of_conduction_states_at_300_K_per_cm3": 1.2e+19, "conduction_bottom_at": "Γ", "distance_to_the_next_conduction_band_eV": 0.5, "hole_mass_mₑ": 16, "hole_masses_by_direction_mₑ": {"along a": 8.4, "along b": 23, "along c": 41}, "hole_density_of_states_mass_mₑ": 11, "effective_density_of_valence_states_at_300_K_per_cm3": 9.6e+20, "valence_top_at": "Γ", "distance_to_the_next_valence_band_eV": 0.0}, "structure": {"cell": {"a": 8.554, "b": 6.673, "c": 11.719}, "sites": [["Cs", "4c", 0.0028, 0.25, 0.2121], ["Cs", "4c", 0.3317, 0.25, 0.9169], ["Te", "4c", 0.2799, 0.25, 0.5791], ["O", "4c", 0.1946, 0.25, 0.4361], ["O", "4c", 0.4924, 0.25, 0.5733], ["O", "8d", 0.2099, 0.0271, 0.6534]], "relaxed_in": "r²SCAN", "starting_structure": "a calculated one from the Materials Project"}, "ground_state": {"method": "r²SCAN", "program": "dft", "energy_above_hull_meV_per_atom": 0, "magnetic_order": "none"}, "notes_on_the_results": {"notes": ["The remaining notes are on the crystal's structure and ground state.", "Only estimates put some other structures of this formula higher, so one may still be lower. They rest partly on a stored DFT result in the DFT code's r²SCAN+rVV10, shifted by a fit to the scale of the DFT code's r²SCAN, and partly on a structure that a learned potential relaxed, and DFT didn't."]}, "run_times": {"this_property": ["r²SCAN single point with band energies, 5 runs (28 atoms, 18 k-points): from 13 s (bands at 24 k-points) to 63 s (bands at 320 k-points) on 16 vCPUs (AMD EPYC), summing to 3.1 min.", "BoltzTraP2, band interpolation and Boltzmann transport (28 atoms, 17 bands, 155 irreducible k-points): 4 s on 4 vCPUs (Intel Xeon).", "Together these used 50 vCPU-minutes."]}}